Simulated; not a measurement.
{"material": "amorphous Si₅₀Mg₄₀Li₁₀ oxide", "family": "silicate glasses and oxynitrides", "design": {"base": "Si", "second": "Li", "second_percent": 10, "third": "Mg", "third_percent": 40, "fourth": null, "fourth_percent": 0, "nitrogen": 0}, "nominal_atomic_percent": {"Li": 4.08, "Mg": 16.33, "O": 59.18, "Si": 20.41}, "method": "One cell of this glass, which learned potentials quenched from the melt and DFT then relaxed. One cell's values scatter about the glass's. Springs kept the hot anions from pairing. So fast a quench leaves more disorder than a real glass has, and the composition may really crystallise or unmix. VASP then calculated the cells in r²SCAN+rVV10 at one k-point, without spin. A cell counts as relaxed if no force is over 0.15 eV/Å. A learned potential proposes how the ions follow a strain or a field, and directions in which it slides are pinned. That can leave one cell's modulus a fifth too high. The moduli are Voigt's averages, an upper bound. Neighbours are counted within 1.32 times the cation's usual distance to its three nearest anions, and their means are over the cations. The mean bond length averages each kind of bond's median. The formation energy is from the elements' crystals and molecules, whose runs had their own cutoff and k-meshes, with no correction. The electrons' responses are plain r²SCAN's. The spectrum is of independent electrons on a finer mesh, with the empty bands raised by HSE06's shift. Tauc's line is fitted where α is 30,000 to 200,000 per cm, and no gap is given where it ends well below the cells' lowest transitions. The index is at 633 nm, from ε∞ in a finite field, with that spectrum's dispersion.", "check_against_measurements": {"summary": "Against measurements on dense films and bulk glasses of oxides and oxynitrides, this method's mean error, and its root-mean-square error in a change, were: density 1% low and 5% (45 cases); Young's modulus 18% low and 21% (29 cases); index 1% high and 3% (34 cases); dielectric constant κ 3% low and 37% (76 cases); Tauc gap 13% low and 23% (31 cases, and 1 with no value). Over amorphous materials of all sorts, they were 1% high and 2% for 50 bond lengths, and 1% high and 13% for 53 coordination numbers. No formation energy or thermal conductivity was compared.", "properties": {"density": {"bar": "met", "least_change_taken_as_resolved": "12%"}, "Young's modulus": {"bar": "missed, with an error in a change of 21% (23% among films), against a bar of 11% and 64% for predicting no change", "least_change_taken_as_resolved": "26%"}, "refractive index": {"bar": "missed, with an error in a change of 4.1% among films, against a bar of 3.5% and 19% for predicting no change", "least_change_taken_as_resolved": "7%"}, "dielectric constant κ": {"bar": "missed, with an error in a change of 37% (45% among films), against a bar of 15% and 90% for predicting no change", "least_change_taken_as_resolved": "45%"}, "Tauc gap": {"bar": "missed, with an error in a change of 23%, against a bar of 9% and 39% for predicting no change", "least_change_taken_as_resolved": "26%"}, "mean bond length": {"bar": "missed, with an error in a change of 2.7% among films, against a bar of 2% and 22% for predicting no change", "least_change_taken_as_resolved": "4%"}, "mean coordination number": {"bar": "missed, with an error in a change of 13% (15% among films), against a bar of 10% and 69% for predicting no change", "least_change_taken_as_resolved": "17%"}}}, "atoms_in_the_cell": {"Li": 4, "Mg": 16, "O": 58, "Si": 20}, "density_g_per_cm3": 2.674, "mean_coordination": 4.35, "mean_bond_length_angstrom": 1.846, "formation_energy_ev_per_atom": -2.944, "static_dielectric_constant": 6.579, "refractive_index": 1.574, "tauc_gap_ev": 6.025, "electronic_dielectric_constant": 2.445, "hse06_gap_between_levels_at_gamma_ev": 5.597, "failures": ["It gave no elastic constants. They came out unstable, which this method's noise can cause."], "structure_from_the_learned_potential": {"cubic_cell_side_angstrom": 10.599, "positions_angstrom": {"Li": [[10.279, 8.488, 9.102], [3.876, 0.168, 9.073], [6.581, 0.955, 2.369], [3.526, 9.878, 2.062]], "Mg": [[9.152, 2.237, 3.935], [5.7, 5.146, 8.036], [7.085, 2.188, 6.794], [3.874, 5.052, 4.999], [9.976, 9.687, 5.641], [8.645, 7.106, 7.171], [2.484, 5.35, 9.213], [0.687, 0.74, 2.832], [6.58, 1.344, 9.831], [5.441, 7.119, 2.697], [7.233, 5.489, 4.131], [4.233, 2.026, 1.556], [7.675, 9.473, 8.642], [0.294, 5.766, 10.545], [3.185, 7.892, 10.593], [8.957, 5.265, 1.977]], "O": [[1.027, 4.084, 9.702], [1.762, 8.551, 2.247], [2.781, 9.839, 10.32], [2.459, 0.952, 1.747], [3.22, 8.732, 4.301], [3.875, 5.959, 3.058], [7.614, 2.754, 4.957], [9.429, 0.822, 6.26], [6.467, 7.276, 4.377], [10.362, 5.881, 6.214], [7.162, 9.341, 2.006], [8.92, 5.66, 0.02], [10.396, 8.224, 6.96], [8.363, 7.718, 9.131], [3.764, 1.731, 7.667], [0.538, 7.768, 0.098], [0.819, 6.375, 8.606], [5.435, 1.952, 5.666], [0.429, 10.325, 0.968], [5.63, 9.67, 4.941], [10.068, 2.264, 8.343], [0.413, 2.579, 3.286], [5.068, 0.186, 1.601], [7.617, 1.247, 0.852], [7.655, 0.963, 8.17], [4.633, 1.901, 10.054], [0.271, 4.958, 1.815], [1.159, 4.87, 4.219], [9.636, 8.543, 2.208], [4.018, 8.854, 6.842], [3.934, 4.272, 8.721], [6.246, 9.856, 9.989], [2.223, 6.986, 6.484], [2.588, 3.803, 2.212], [9.166, 0.472, 3.012], [0.838, 9.955, 4.293], [9.768, 2.646, 0.281], [9.626, 10.154, 8.695], [8.276, 9.16, 4.401], [3.369, 0.466, 5.45], [9.15, 5.767, 3.932], [4.888, 8.254, 1.191], [8.479, 3.363, 2.435], [7.696, 5.585, 7.995], [7.149, 3.615, 0.265], [2.731, 6.003, 0.564], [4.761, 4.396, 1.064], [5.731, 4.451, 4.687], [7.368, 8.514, 6.685], [6.845, 5.686, 2.091], [3.544, 7.141, 8.817], [6.026, 3.103, 8.154], [6.339, 5.931, 10.09], [3.191, 3.262, 5.479], [5.585, 2.358, 3.019], [1.426, 1.523, 9.909], [0.692, 7.394, 4.312], [4.647, 6.169, 6.604]], "Si": [[1.632, 8.622, 3.881], [1.84, 0.378, 0.348], [0.006, 5.941, 4.59], [3.429, 5.14, 1.733], [0.282, 2.689, 9.693], [3.82, 1.939, 6.026], [0.728, 6.899, 7.124], [1.053, 3.979, 2.825], [8.32, 2.66, 1.001], [9.322, 0.885, 7.878], [0.381, 8.721, 1.317], [5.861, 9.562, 0.939], [3.671, 7.283, 7.236], [7.905, 6.212, 9.501], [6.884, 8.621, 5.158], [6.063, 2.897, 4.426], [6.286, 4.887, 0.776], [4.516, 2.797, 8.702], [8.554, 9.603, 2.816], [4.066, 9.612, 5.406]]}}, "structure_relaxed_by_dft": {"cubic_cell_side_angstrom": 10.579, "positions_angstrom": {"Li": [[10.269, 8.452, 9.08], [3.878, 0.155, 9.047], [6.567, 0.948, 2.39], [3.51, 9.836, 2.04]], "Mg": [[9.143, 2.234, 3.945], [5.689, 5.13, 8.006], [7.084, 2.18, 6.779], [3.867, 5.057, 4.986], [9.958, 9.679, 5.623], [8.625, 7.092, 7.149], [2.482, 5.352, 9.19], [0.691, 0.737, 2.834], [6.564, 1.344, 9.821], [5.419, 7.118, 2.704], [7.211, 5.485, 4.122], [4.213, 2.016, 1.558], [7.663, 9.452, 8.625], [0.304, 5.753, 10.535], [3.176, 7.872, 10.573], [8.939, 5.262, 1.975]], "O": [[1.033, 4.086, 9.682], [1.766, 8.544, 2.236], [2.774, 9.813, 10.302], [2.448, 0.948, 1.747], [3.229, 8.708, 4.291], [3.861, 5.952, 3.053], [7.599, 2.75, 4.95], [9.4, 0.826, 6.244], [6.445, 7.268, 4.378], [10.349, 5.858, 6.209], [7.143, 9.309, 2.004], [8.907, 5.635, 0.018], [10.367, 8.211, 6.924], [8.352, 7.698, 9.11], [3.751, 1.729, 7.657], [0.536, 7.744, 0.098], [0.814, 6.383, 8.592], [5.419, 1.95, 5.664], [0.417, 10.307, 0.961], [5.629, 9.678, 4.919], [10.045, 2.272, 8.325], [0.412, 2.565, 3.281], [5.058, 0.186, 1.601], [7.615, 1.223, 0.852], [7.643, 0.955, 8.166], [4.619, 1.897, 10.048], [0.269, 4.954, 1.82], [1.158, 4.847, 4.221], [9.616, 8.513, 2.206], [4.026, 8.86, 6.831], [3.932, 4.275, 8.704], [6.228, 9.84, 9.962], [2.228, 6.99, 6.467], [2.583, 3.787, 2.203], [9.154, 0.468, 3.013], [0.842, 9.931, 4.288], [9.76, 2.641, 0.288], [9.627, 10.133, 8.681], [8.265, 9.137, 4.398], [3.353, 0.475, 5.427], [9.126, 5.759, 3.927], [4.866, 8.231, 1.183], [8.464, 3.357, 2.44], [7.685, 5.561, 7.968], [7.134, 3.594, 0.268], [2.709, 5.99, 0.559], [4.748, 4.392, 1.059], [5.716, 4.449, 4.693], [7.347, 8.513, 6.684], [6.836, 5.681, 2.088], [3.541, 7.137, 8.802], [6.02, 3.087, 8.143], [6.327, 5.914, 10.063], [3.174, 3.273, 5.464], [5.561, 2.364, 3.012], [1.426, 1.523, 9.883], [0.701, 7.368, 4.296], [4.653, 6.171, 6.59]], "Si": [[1.64, 8.599, 3.874], [1.832, 0.378, 0.344], [0.006, 5.923, 4.584], [3.417, 5.131, 1.727], [0.285, 2.691, 9.672], [3.798, 1.945, 6.015], [0.731, 6.894, 7.104], [1.052, 3.965, 2.824], [8.31, 2.643, 1.008], [9.308, 0.885, 7.867], [0.378, 8.704, 1.312], [5.845, 9.539, 0.933], [3.678, 7.288, 7.222], [7.894, 6.19, 9.478], [6.868, 8.615, 5.153], [6.044, 2.894, 4.424], [6.275, 4.874, 0.775], [4.505, 2.794, 8.694], [8.536, 9.579, 2.811], [4.065, 9.609, 5.388]]}}, "run_times": ["melt and quench on the learned potential PET-MAD-S 1.6 (with VASP's single points, to correct its pressure), 6 runs (98 atoms): 2,647 to 4,936 s each on 4 vCPUs (Intel Xeon).", "r²SCAN+rVV10 relaxation in VASP, 6 runs (98 atoms): 313 to 808 s each on 16 vCPUs (AMD EPYC).", "r²SCAN response to a field in VASP, 4 runs (98 atoms): 1,033 to 1,738 s each on 16 vCPUs (AMD EPYC).", "r²SCAN+rVV10 force constants in VASP, 4 runs (98 atoms): 424 to 807 s each on 16 vCPUs (AMD EPYC).", "r²SCAN+rVV10 elastic constants in VASP, 5 runs (98 atoms): 650 to 1,011 s each on 16 vCPUs (AMD EPYC).", "HSE06 levels in VASP, 4 runs (98 atoms): 122 to 151 s each on 16 vCPUs (AMD EPYC).", "r²SCAN optical spectrum in VASP, 4 runs (98 atoms): 543 to 679 s each on 16 vCPUs (AMD EPYC, Intel Xeon).", "r²SCAN+rVV10 elastic constants in VASP, with no result: 986 s on 16 vCPUs (AMD EPYC).", "r²SCAN response to a field in VASP (again, by damped steps, as the Born charges had missed their sum rule) (98 atoms): 1,427 s on 16 vCPUs (Intel Xeon)."]}